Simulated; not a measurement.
{"material": "amorphous Si₀.₇Al₀.₃O₁.₅₉N₀.₁₈ on GaN", "family": "amorphous insulators on GaN and silicon carbide", "design": {"channel": "GaN", "host": "Si", "guest": "Al", "share": 0.3, "nitrogen": 0.1}, "what": "one cell of amorphous Si₀.₇Al₀.₃O₁.₅₉N₀.₁₈", "formula": "Al13N7O69Si30", "method": "Quenched from the melt with the learned potential PET-MAD, which also gave the vibrations, and relaxed with its cell in r²SCAN (our DFT code). The gap with vibrations is from one snapshot, so its difference from the gap at rest is noisy. A gap is at Γ. It passes over one filled level for every 20 anions, and up to as many empty ones that are spread over fewer than ten atoms. The optical permittivity is from r²SCAN in VASP.", "check_against_measurements": {"summary": "Barriers for holes were compared with 18 photoemission values from three groups, mostly of simple oxides on GaN. A change of insulator within one group's values was 0.63 eV off, against 1.03 eV for predicting no change, but among the metal oxides alone it was hardly better than predicting no change. Barriers for electrons failed the same check (1.6 eV off, no better than no change), and oxynitrides, the interface's own dipole and the other properties are unchecked.", "properties": {"barrier for holes": {"bar": "missed, with an error in a change of 0.63 eV, where 0.5 was allowed and predicting no change gives 1.03", "least_change_taken_as_resolved": "0.65 eV"}}, "failed": {"barrier for electrons": "an error in a change of 1.63 eV, against a bar of 0.50 and 1.60 for predicting no change"}}, "known_limit": "Against 12 measured cases on GaN and SiC, ten of this method's conduction edges were within about 0.8 eV, as often high as low. MgO's was about 3 eV too low, and that of an oxide of Al and Ti 1.5 eV too high. So a change in the barrier for electrons between insulators was no better than predicting none.", "caveats": ["By our own rule, a cell is partly crystallised if its cations' strongest Bragg peak is over half a perfect crystal's. Glassy ones have 0.15 to 0.4 of it, and some lie between.", "The hybrid's gaps of these glasses can miss those of real films by about 2 eV either way. Silica's is 9.9 eV against a measured 8.9 (Afanas'ev and Stesmans, 2000), and MgO's barriers on GaN are 2.3 eV for holes and 0.1 for electrons, against a measured 1.2 and 2.8 (Supardan and colleagues, 2019)."], "quench_ps": 13.8, "partly_crystallised": false, "density_g_cm3": 2.407, "optical_permittivity_zz": 2.364, "gap_ev": {"r2scan": 4.54, "hse06": 5.515, "dielectric_dependent_pbe0": 7.922, "dielectric_dependent_pbe0_with_vibrations": 7.698}, "cations": {"Al": {"anions_around": 4.0, "median_bond_angstrom": 1.813}, "Si": {"anions_around": 4.0, "median_bond_angstrom": 1.62}}, "largest_force_left_ev_angstrom": 0.045, "structure_from_learned_potential": {"lattice_angstrom": [[11.873, 0.0, 0.0], [0.0, 11.873, 0.0], [0.0, 0.0, 11.873]], "sites_fractional": [["Al", 0.889, 0.4019, 0.0387], ["N", 0.304, 0.0342, 0.4293], ["Al", 0.5202, 0.646, 0.1116], ["O", 0.2446, 0.3243, 0.74], ["O", 0.989, 0.7451, 0.5938], ["O", 0.3971, 0.7764, 0.6845], ["O", 0.9036, 0.4557, 0.9048], ["Si", 0.6573, 0.9224, 0.6022], ["O", 0.2796, 0.6072, 0.415], ["Al", 0.466, 0.0002, 0.4147], ["O", 0.3089, 0.4366, 0.9106], ["O", 0.9387, 0.5378, 0.5168], ["O", 0.3349, 0.2194, 0.9296], ["N", 0.3916, 0.6623, 0.199], ["Si", 0.4772, 0.1681, 0.2193], ["O", 0.3073, 0.2482, 0.5482], ["O", 0.5132, 0.0912, 0.9553], ["O", 0.2706, 0.6133, 0.0195], ["O", 0.0304, 0.9503, 0.6564], ["O", 0.7007, 0.7139, 0.8686], ["O", 0.0161, 0.5186, 0.7201], ["O", 0.5759, 0.314, 0.9722], ["O", 0.6016, 0.8021, 0.6271], ["O", 0.0684, 0.6672, 0.4087], ["O", 0.6206, 0.7181, 0.179], ["Al", 0.8703, 0.1188, 0.0384], ["Si", 0.0242, 0.5887, 0.1462], ["O", 0.9156, 0.0633, 0.1676], ["Al", 0.0758, 0.3286, 0.4178], ["Si", 0.8253, 0.7581, 0.893], ["Si", 0.2863, 0.7461, 0.7551], ["O", 0.9179, 0.9592, 0.3783], ["Si", 0.0848, 0.2437, 0.0381], ["O", 0.1923, 0.2444, 0.3701], ["O", 0.5966, 0.1618, 0.1471], ["O", 0.9433, 0.2564, 0.0409], ["Si", 0.2518, 0.3574, 0.6099], ["Si", 0.232, 0.8941, 0.9562], ["O", 0.1179, 0.4523, 0.3515], ["O", 0.8359, 0.8737, 0.8267], ["O", 0.8351, 0.7885, 0.0284], ["Si", 0.2825, 0.5899, 0.1513], ["Al", 0.606, 0.2004, 0.8902], ["O", 0.1008, 0.1118, 0.0045], ["Si", 0.9561, 0.6712, 0.4845], ["O", 0.0996, 0.1125, 0.7752], ["N", 0.491, 0.8713, 0.338], ["O", 0.7516, 0.398, 0.0835], ["Si", 0.051, 0.0836, 0.6493], ["O", 0.646, 0.5111, 0.9239], ["Al", 0.6108, 0.8513, 0.2328], ["O", 0.5075, 0.1136, 0.3378], ["O", 0.7428, 0.205, 0.5467], ["O", 0.8925, 0.3549, 0.6296], ["Al", 0.7879, 0.0073, 0.8407], ["Si", 0.0862, 0.8392, 0.6029], ["Si", 0.2412, 0.5548, 0.9019], ["Si", 0.9271, 0.76, 0.1221], ["Si", 0.6156, 0.0603, 0.0574], ["Si", 0.1986, 0.9458, 0.3817], ["N", 0.1539, 0.628, 0.215], ["O", 0.3257, 0.4633, 0.5712], ["Si", 0.5069, 0.7046, 0.6494], ["Si", 0.3785, 0.1068, 0.9947], ["Al", 0.6454, 0.1365, 0.6315], ["O", 0.5024, 0.6671, 0.9669], ["O", 0.763, 0.908, 0.5219], ["O", 0.7032, 0.0082, 0.7073], ["O", 0.7374, 0.8801, 0.2974], ["O", 0.2423, 0.8392, 0.3006], ["O", 0.2295, 0.8499, 0.0811], ["O", 0.1806, 0.7866, 0.6826], ["N", 0.4113, 0.2897, 0.2362], ["O", 0.1067, 0.5466, 0.9044], ["O", 0.5995, 0.2052, 0.748], ["O", 0.9306, 0.1415, 0.631], ["O", 0.132, 0.1254, 0.5484], ["O", 0.8565, 0.7373, 0.4225], ["O", 0.1307, 0.3103, 0.9284], ["Si", 0.8726, 0.2402, 0.5539], ["O", 0.9212, 0.6702, 0.8514], ["Si", 0.6307, 0.4236, 0.0277], ["Si", 0.9797, 0.9804, 0.2567], ["Si", 0.1578, 0.582, 0.3562], ["O", 0.2994, 0.4591, 0.1936], ["O", 0.547, 0.6214, 0.7488], ["O", 0.3068, 0.0068, 0.9433], ["Si", 0.8166, 0.8691, 0.4021], ["O", 0.9463, 0.2667, 0.4405], ["O", 0.1114, 0.382, 0.5659], ["O", 0.6054, 0.9406, 0.1101], ["O", 0.1071, 0.9228, 0.9027], ["O", 0.5436, 0.4852, 0.1252], ["O", 0.4704, 0.631, 0.5397], ["O", 0.9226, 0.063, 0.9007], ["O", 0.9109, 0.646, 0.2028], ["O", 0.5672, 0.0196, 0.5507], ["Al", 0.2604, 0.3107, 0.2352], ["Si", 0.0603, 0.0488, 0.8902], ["O", 0.1086, 0.0156, 0.303], ["O", 0.386, 0.1011, 0.1302], ["Si", 0.2566, 0.3171, 0.8763], ["N", 0.0027, 0.8558, 0.1924], ["Si", 0.5956, 0.629, 0.8781], ["O", 0.2799, 0.6132, 0.7852], ["Si", 0.2427, 0.1557, 0.4706], ["Al", 0.1444, 0.7958, 0.1831], ["Si", 0.3887, 0.5423, 0.4751], ["Al", 0.451, 0.4356, 0.2387], ["N", 0.7244, 0.0976, 0.9643], ["O", 0.1508, 0.2711, 0.1496], ["O", 0.2903, 0.8062, 0.8741], ["O", 0.0011, 0.4612, 0.1168], ["Al", 0.3839, 0.7823, 0.2897], ["O", 0.4578, 0.4809, 0.3786], ["O", 0.1392, 0.8792, 0.4846], ["Si", 0.9822, 0.5485, 0.8497], ["Si", 0.9851, 0.4506, 0.6112], ["O", 0.0345, 0.6936, 0.0542]]}, "structure_after_r2scan": {"lattice_angstrom": [[11.685, 0.034, -0.128], [0.034, 12.084, 0.187], [-0.128, 0.187, 11.706]], "sites_fractional": [["Al", 0.8905, 0.3998, 0.0409], ["N", 0.305, 0.0353, 0.4275], ["Al", 0.5256, 0.6459, 0.1206], ["O", 0.2503, 0.3191, 0.739], ["O", 0.985, 0.7479, 0.5924], ["O", 0.3837, 0.773, 0.6691], ["O", 0.8982, 0.4544, 0.9039], ["Si", 0.6548, 0.9217, 0.6032], ["O", 0.2793, 0.5986, 0.4206], ["Al", 0.4669, 0.9996, 0.4125], ["O", 0.3047, 0.4363, 0.9111], ["O", 0.9348, 0.5427, 0.5168], ["O", 0.3316, 0.2213, 0.9355], ["N", 0.3954, 0.6606, 0.208], ["Si", 0.4851, 0.1682, 0.2198], ["O", 0.3071, 0.2441, 0.5466], ["O", 0.5127, 0.098, 0.954], ["O", 0.2742, 0.6088, 0.0237], ["O", 0.0174, 0.9545, 0.6466], ["O", 0.6961, 0.718, 0.8601], ["O", 0.0164, 0.5129, 0.7208], ["O", 0.5792, 0.3183, 0.9677], ["O", 0.5955, 0.8044, 0.6298], ["O", 0.0696, 0.67, 0.4119], ["O", 0.6248, 0.7205, 0.1881], ["Al", 0.8723, 0.1197, 0.0348], ["Si", 0.025, 0.588, 0.1462], ["O", 0.9141, 0.0605, 0.1659], ["Al", 0.0731, 0.3301, 0.4138], ["Si", 0.8233, 0.757, 0.8899], ["Si", 0.2831, 0.7508, 0.758], ["O", 0.9228, 0.9539, 0.3816], ["Si", 0.0864, 0.2416, 0.0319], ["O", 0.192, 0.2485, 0.365], ["O", 0.6048, 0.1567, 0.1473], ["O", 0.9438, 0.2551, 0.0393], ["Si", 0.2553, 0.3524, 0.6075], ["Si", 0.2407, 0.8927, 0.9579], ["O", 0.1072, 0.4576, 0.3539], ["O", 0.8391, 0.8747, 0.8285], ["O", 0.8281, 0.7803, 0.0279], ["Si", 0.2857, 0.5892, 0.1587], ["Al", 0.6059, 0.2054, 0.887], ["O", 0.1048, 0.1122, 0.0032], ["Si", 0.9538, 0.6738, 0.4839], ["O", 0.1053, 0.1047, 0.7704], ["N", 0.4923, 0.8739, 0.3361], ["O", 0.7533, 0.3954, 0.0892], ["Si", 0.0475, 0.0838, 0.6443], ["O", 0.647, 0.5165, 0.9269], ["Al", 0.6109, 0.854, 0.231], ["O", 0.5155, 0.114, 0.3416], ["O", 0.7365, 0.2076, 0.5409], ["O", 0.8877, 0.3575, 0.6237], ["Al", 0.7893, 0.0061, 0.8405], ["Si", 0.0791, 0.8439, 0.605], ["Si", 0.2384, 0.5544, 0.906], ["Si", 0.925, 0.7572, 0.1234], ["Si", 0.6181, 0.06, 0.0551], ["Si", 0.2014, 0.944, 0.3829], ["N", 0.1554, 0.6282, 0.2179], ["O", 0.335, 0.4553, 0.5753], ["Si", 0.5008, 0.706, 0.6465], ["Si", 0.3786, 0.1083, 0.9979], ["Al", 0.6418, 0.1349, 0.627], ["O", 0.505, 0.6709, 0.9743], ["O", 0.7601, 0.9047, 0.5222], ["O", 0.7031, 0.0074, 0.706], ["O", 0.7386, 0.8924, 0.2924], ["O", 0.243, 0.8368, 0.3052], ["O", 0.2373, 0.8423, 0.0838], ["O", 0.1673, 0.7972, 0.7005], ["N", 0.4202, 0.2893, 0.2314], ["O", 0.1023, 0.5469, 0.9104], ["O", 0.5969, 0.2032, 0.7428], ["O", 0.9284, 0.1491, 0.632], ["O", 0.1278, 0.1248, 0.5408], ["O", 0.8514, 0.7389, 0.4177], ["O", 0.1241, 0.3097, 0.918], ["Si", 0.8674, 0.2451, 0.5495], ["O", 0.9159, 0.667, 0.8475], ["Si", 0.6314, 0.4245, 0.0289], ["Si", 0.9792, 0.9751, 0.2556], ["Si", 0.1549, 0.5815, 0.3608], ["O", 0.3018, 0.459, 0.2021], ["O", 0.535, 0.6248, 0.7531], ["O", 0.3096, 0.0078, 0.9483], ["Si", 0.8153, 0.8707, 0.4021], ["O", 0.9414, 0.2711, 0.4352], ["O", 0.1113, 0.3801, 0.565], ["O", 0.6012, 0.9393, 0.1027], ["O", 0.1111, 0.9222, 0.9076], ["O", 0.547, 0.4853, 0.1285], ["O", 0.4743, 0.6299, 0.5369], ["O", 0.9252, 0.0623, 0.8986], ["O", 0.9115, 0.6424, 0.2046], ["O", 0.5633, 0.0184, 0.5497], ["Al", 0.267, 0.31, 0.2311], ["Si", 0.0651, 0.0468, 0.8898], ["O", 0.1099, 0.0119, 0.2987], ["O", 0.3901, 0.101, 0.135], ["Si", 0.2549, 0.3189, 0.876], ["N", 0.0007, 0.853, 0.1918], ["Si", 0.5926, 0.6332, 0.881], ["O", 0.2749, 0.6203, 0.791], ["Si", 0.2419, 0.1544, 0.4669], ["Al", 0.1451, 0.7931, 0.1844], ["Si", 0.3945, 0.5369, 0.4778], ["Al", 0.4577, 0.4317, 0.2438], ["N", 0.7262, 0.0981, 0.9608], ["O", 0.1577, 0.2727, 0.1413], ["O", 0.3062, 0.8137, 0.8738], ["O", 0.0026, 0.4631, 0.1176], ["Al", 0.3867, 0.7832, 0.2893], ["O", 0.4645, 0.4743, 0.3845], ["O", 0.1451, 0.8787, 0.4902], ["Si", 0.9777, 0.5465, 0.8483], ["Si", 0.9833, 0.4503, 0.6092], ["O", 0.034, 0.6956, 0.0546]]}, "run_times": ["r²SCAN and HSE06 on the channel's crystal in our DFT code (4 atoms): 11 s on 16 vCPUs (Intel Xeon).", "melt, quench and vibrations of the glass with PET-MAD, 6 runs (119 atoms): 1,341 to 2,160 s each on 4 vCPUs (AMD EPYC, Intel Xeon).", "r²SCAN relaxation of the glass in our DFT code, 6 runs (119 atoms): 107 to 405 s each on 16 vCPUs (AMD EPYC, Intel Xeon).", "levels of the glass in our DFT code, once with HSE06 and twice with dielectric-dependent PBE0, 6 runs (119 atoms): 224 to 442 s each on 16 vCPUs (AMD EPYC, Intel Xeon).", "melt and quench of the insulator on the channel with PET-MAD, 10 runs (303 atoms): 1,388 to 3,026 s each on 16 vCPUs (AMD EPYC).", "r²SCAN relaxation of the stack in our DFT code, 10 runs (393 atoms): 323 to 1,605 s each on 16 vCPUs (Intel Xeon)."]}